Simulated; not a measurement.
{"formula": "Cr2TiO4", "space_group": "I4_1/amd", "property": "magnetic ordering temperature, exchange couplings and magnons", "method": {"name": "r²SCAN linear response, with a classical Monte Carlo", "program": "The DFT code and UppASD 6.0.2", "known_error": "On insulators it came within a fifth of the measured ordering temperature for 10 of 16 in our first test, but within a quarter for only 3 of 11 in a second, where it gave 0.5 to 5 times the measured one."}, "notes": ["These values belong to the calculated collinear order, which may well not be the real one, and another order would have others.", "The spins are turned slightly, with all the electrons free to relax, and the energy is mapped on E = −Σ J e·e over pairs of unit vectors, so a positive J favours parallel spins.", "The response is on a k-mesh of 75 points, with 292 empty bands and a smearing of 0.05 eV.", "The response leaves out the U with which the crystal was relaxed.", "The model leaves out anisotropy, which can hold a collinear order against a small gain.", "The Curie–Weiss temperature is much rougher than an ordering temperature, and can have the wrong sign where couplings compete.", "A coupling's neighbours are the number of such pairs that an atom of its first site has, on average.", "With the same couplings, quantum spins S would have mean-field and Curie–Weiss temperatures (S + 1)/S times as large as these classical ones.", "For Cr, Mn, Fe and Ni, r²SCAN's couplings are about 1.1 to 1.7 times too strong (judging by Alaei et al., arXiv:2504.15764). Classical spins order too low, which partly hides that in the temperature.", "The remaining notes are on the crystal's structure and ground state.", "In our tests on oxides, the gap in r²SCAN with a U missed measured ones by 0.5 eV on average, and was about as often too wide as too narrow.", "r²SCAN+U can choose the wrong magnetic order, or give one to a crystal that really has none."], "caution": "Some of these results are doubtful; see the notes after them.", "structure": {"origin_choice": 2, "cell": {"a": 5.754, "c": 10.396}, "sites": [["Cr", "8c", 0, 0, 0], ["Ti", "4b", 0, 0.25, 0.375], ["O", "16h", 0, 0.0107, 0.7263]], "relaxed_in": "r²SCAN+U (U = 1 eV on Cr and 1.4 eV on Ti)", "starting_structure": "a calculated one from the Open Quantum Materials Database"}, "values": {"neel_temperature_K": null, "mean_field_temperature_K": null, "curie_weiss_temperature_K": -748, "model_keeps_the_order": false, "magnon_bandwidth_meV": null, "mean_spins_with_what_they_induce_μB": {"Cr": 3.87}, "chief_couplings": [{"pair": "Cr–Cr", "distance_Å": 2.88, "neighbours": 2, "spins": "opposed", "J_meV": -38.1}, {"pair": "Cr–Cr", "distance_Å": 3.3, "neighbours": 2, "spins": "opposed", "J_meV": -33.4}, {"pair": "Cr–Cr", "distance_Å": 3.3, "neighbours": 2, "spins": "parallel", "J_meV": -24.8}, {"pair": "Cr–Cr", "distance_Å": 5.75, "neighbours": 2, "spins": "parallel", "J_meV": -1.6}, {"pair": "Cr–Cr", "distance_Å": 5.75, "neighbours": 2, "spins": "parallel", "J_meV": 1.3}]}, "ground_state": {"method": "r²SCAN+U", "program": "dft", "energy_above_hull_meV_per_atom": 113, "magnetic_order": "antiferromagnetic"}, "notes_on_the_results": {"notes": ["In this calculation it is an insulator.", "All of one atom's couplings add up to: Cr +94.5 meV. In such a sum each counts as positive where it favours this order. The model fades them out between 7 and 14 Å, and each sum is of the faded ones, though the chief couplings are given whole. Pairs that the crystal's symmetry relates have different couplings in this order, which no Heisenberg model on a rigid lattice would give. The couplings are therefore averaged for all but the magnons, and then add up to: Cr +77.7 meV. In the model, parallel spins lie 136 meV per spin above this order, with the structure held.", "Cooled in UppASD, the model ends in another collinear order, 0.88 meV per spin below this order. That gain is 2.2% of the cooled state's energy. In that state the Cr–Cr pairs at 3.30 Å that are opposed in this order have a mean cosine of 0.00, and the Cr–Cr pairs at 3.30 Å that are parallel in this order have a mean cosine of 0.00.", "In a classical Monte Carlo (UppASD) the cooled state orders at 33 K, against 308 K in mean field. Since that state isn't the collinear order that was calculated, neither of its temperatures is given as a value. Couplings from small turns may not hold so far from the calculated order, so they suggest only that turning some spins would lower it. Many other orders have almost the same energy, and the order in which the simulated sample began may only be frozen in, so the Monte Carlo's figure is an upper bound.", "The remaining notes are on the crystal's structure and ground state.", "The lowest calculated mixture of competing phases rests on the fitted energy of Cr, with which that metal's compounds are usually off by 0.1 eV for each of its atoms, and seldom by over 0.3. Alloys and other metal-rich compounds of Cr are left out in r²SCAN+U, and one of them might lower the mixture.", "In its magnetic order, a distortion shifts atoms by up to 0.02 Å, which is averaged out in the structure that is given."]}, "run_times": {"this_property": ["r²SCAN single point (28 atoms, 75 k-points, spin-polarised, light settings): 30 s on 16 vCPUs (AMD EPYC).", "r²SCAN single point with exchange couplings (28 atoms, 75 k-points, spin-polarised): 10 min on 16 vCPUs (AMD EPYC).", "UppASD, classical Heisenberg Monte Carlo temperature scan with the model's ground state and spin waves (8 spins and 1,096 couplings per cell, supercells of some thousands of spins): 1.8 min on 16 vCPUs (AMD EPYC).", "Together these used 3.4 vCPU-hours."]}}